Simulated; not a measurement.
{"formula": "CuNb3O8", "space_group": "P2_1/c", "property": "the gap, split-off energies, and Rashba and valley splittings of an insulator", "method": {"name": "a study of the band edges with spin–orbit coupling, starting from the crystal as relaxed in r²SCAN", "program": "dft", "settings": {"functional": "r2SCAN"}, "run_in": "r²SCAN with spin–orbit coupling", "as_run": ["The DFT code calculated the crystal again in r²SCAN with spin–orbit coupling, self-consistently and with no atom moved."], "in_general": "The DFT code finds the band edges self-consistently with spin–orbit coupling, on the ground state's structure. A Rashba or other linear coefficient is half the slope at which the spins' branches part, from where time reversal joins them. In r²SCAN, split-off energies lie typically 5% under the measurements in Carrier and Wei (arXiv:cond-mat/0403409). One giant Rashba splitting matches Sakano's photoemission (arXiv:1205.3005). The gaps are too narrow. The DFT code gives the levels and spins. Our own scripts take their differences and slopes, and take the crystal field out of a split-off energy by Hopfield's model."}, "notes": ["The DFT code calculated the crystal again in r²SCAN with spin–orbit coupling, self-consistently and with no atom moved.", "The crystal has an inversion, which with time reversal keeps every level twofold, so no band's spins are split."], "structure": {"cell": {"a": 7.523, "b": 5.047, "c": 15.314, "beta": 107.35}, "sites": [["Cu", "4e", 0.2409, 0.244, 0.0801], ["Nb", "4e", 0.0164, 0.7448, 0.1645], ["Nb", "4e", 0.2478, 0.7494, 0.4242], ["Nb", "4e", 0.4911, 0.2378, 0.3324], ["O", "4e", 0.0032, 0.0692, 0.0987], ["O", "4e", 0.0849, 0.581, 0.7844], ["O", "4e", 0.1475, 0.0734, 0.4527], ["O", "4e", 0.2349, 0.6025, 0.1549], ["O", "4e", 0.2782, 0.0781, 0.8452], ["O", "4e", 0.3507, 0.6028, 0.5387], ["O", "4e", 0.416, 0.0724, 0.2182], ["O", "4e", 0.4585, 0.5737, 0.8995]], "relaxed_in": "r²SCAN", "starting_structure": "a calculated one from the Materials Project"}, "values": {"band_gap_with_spin–orbit_coupling_in_r²SCAN_in_eV": 0.83, "split-off_energy_of_the_valence_edge_in_r²SCAN_in_eV": null, "spin_splitting_at_the_valence_edge_in_r²SCAN_in_meV": 0, "linear_coefficient_of_the_valence_edge's_spin_splitting_in_r²SCAN_in_eV_Å": 0, "share_of_Rashba's_pattern_in_the_valence_edge's_spins_in_r²SCAN_in_%": 0, "share_of_the_valence_edge's_spins_on_one_axis_in_r²SCAN_in_%": null, "overall_share_of_the_valence_edge's_spins_on_one_axis_in_r²SCAN_in_%": null, "split-off_energy_of_the_conduction_edge_in_r²SCAN_in_eV": null, "spin_splitting_at_the_conduction_edge_in_r²SCAN_in_meV": 0, "linear_coefficient_of_the_conduction_edge's_spin_splitting_in_r²SCAN_in_eV_Å": 0, "share_of_Rashba's_pattern_in_the_conduction_edge's_spins_in_r²SCAN_in_%": 0, "share_of_the_conduction_edge's_spins_on_one_axis_in_r²SCAN_in_%": null, "overall_share_of_the_conduction_edge's_spins_on_one_axis_in_r²SCAN_in_%": null, "valley_splitting_of_the_valence_edge_in_r²SCAN_in_meV": 0}, "notes_on_the_results": {"notes": ["Band gap with the coupling: 0.83 eV, indirect, from the zone-boundary point k = (0.5, 0.5, −0.5) to a point near k = (0, 0.25, 0), against 0.85 eV without it. At the conduction edge's k-point the direct gap is only 97 meV wider. Here k is in the reciprocal axes of the conventional cell.", "Without the coupling, neither edge is a threefold level that lies clear of the other bands, so no split-off energy is given."]}, "run_times": {"this_calculation": ["r²SCAN+SOC single point with band energies (48 atoms, 36 k-points, with a search for the band edges over many further k-points): 58 s on 16 vCPUs (AMD EPYC)."]}}